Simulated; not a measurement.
{"formula": "Ba6Ge25", "space_group": "P4_132", "property": "a calculation that gave no result", "of": "relaxed structure and ground state", "method": {"name": "BEEF-vdW", "program": "VASP 6.6.1", "in_general": "The crystal is relaxed with density functional theory in VASP, a plane-wave PAW code, using BEEF-vdW, a nonlocal van der Waals functional that was trained on molecules, solids and surfaces, with spin. DFT starts from a learned potential's guess (PET-MAD or PET-OMat) where that lies near the starting structure, and from the starting structure too where the guess goes far. A few collinear magnetic orders are tried wherever a moment survives, and the relaxation keeps the starting symmetry unless such an order lowers it. All this is at 0 K, for perfectly ordered crystals, without zero-point energy, spin–orbit coupling or a Hubbard U. VASP gives the energies, forces and stresses, and our own optimiser moves the atoms and the cell, with the stress corrected for the finite cutoff."}, "notes": ["Its times may leave out other runs that it had begun."], "structure": {"relaxed_in": null, "starting_structure": "a measured one from the Crystallography Open Database", "before_relaxation": {"space_group": "P4_132", "cell": {"a": 14.556}, "sites": [["Ba", "4a", 0.375, 0.375, 0.375], ["Ba", "8c", 0.0607, 0.0607, 0.0607], ["Ba", "12d", 0.125, 0.1887, 0.4387], ["Ge", "8c", 0.2182, 0.2182, 0.2182], ["Ge", "8c", 0.8249, 0.8249, 0.8249], ["Ge", "12d", 0.125, 0.8309, 0.0809], ["Ge", "24e", 0.0001, 0.2962, 0.0429], ["Ge", "24e", 0.0101, 0.3767, 0.3147], ["Ge", "24e", 0.0834, 0.5847, 0.6468]]}}, "notes_on_the_results": {"notes": ["It was stopped before it finished."]}, "run_times": {"this_calculation": ["The learned potential PET-MAD, first guess at the structure, which DFT may not use (124 atoms): 21 s on 4 vCPUs (AMD EPYC).", "VASP, BEEF-vdW single point (124 atoms, 4 k-points, spin-polarised, light settings): 2.5 h on 32 vCPUs (AMD EPYC).", "The learned potential PET-OMat, finite-difference Hessian to precondition DFT's relaxation (124 atoms): 12 s on 4 vCPUs (Intel Xeon).", "VASP, BEEF-vdW relaxation, unfinished (124 atoms, 2×2×2 k-mesh): 10 h on 32 vCPUs (AMD EPYC).", "Together these used 400 vCPU-hours."]}}